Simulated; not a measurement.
{"formula": "YCo2Sn2", "space_group": "P2_1/m", "property": "relaxed structure and formation energy", "method": {"name": "r²SCAN", "program": "dft", "known_error": "On magnetic metals in our tests, it missed measured formation enthalpies by 0.08 eV per atom and volumes by 2% on average. Its competing phases and elements may have used any of our builds. Put on one zero, their energies agreed within 0.13 meV per atom in nine of ten, but about one magnetic run in fifty ended in another state."}, "notes": ["A learned potential took the relaxation's first steps, and DFT finished it. No distortion of lower symmetry was looked for, except any that an order of spins or orbitals brings, so the crystal may be unstable against one.", "The values with spin–orbit coupling rest on a further run, with no atom moved and the spins started along c. All the others leave it out.", "The hull is built from a list of measured and predicted phases of these elements, in the same method. Most of those were relaxed by a learned potential and then loosely by DFT, which in a few left the potential's cell as it was.", "In our tests the cohesive energies of 22 transition metals missed by 0.4 eV per atom on average, and a compound carries its elements' errors in proportion.", "The states at the Fermi level are averaged over about 0.1 eV.", "A label such as Co1 counts that element's sites, in the structure's order.", "The formation energy is relative to hcp Y (ferromagnetic in r²SCAN, unlike the real metal; the moments lower that metal by about 40 meV per Y atom), ferromagnetic fcc Co (lower in r²SCAN than its usual form) and grey Sn.", "r²SCAN puts the magnetic metals Cr, Fe and Co too low in energy beside many of their compounds, so one that has been made can seem unstable, most of all where that element is among its competing phases. In our tests, the formation energies of CoSb, Co₂P, Zr₂Co, HfCo₂, FeGe, FeSi and Cr₃Si lay about 0.1 to 0.2 eV per atom above measured ones, but those of Pt's alloys with Cr or Fe (CrPt₃, FePt, FePt₃ and Fe₃Pt) lay about as far below. r²SCAN puts grey tin, the reference for Sn, about 0.1 eV per atom too far below white tin, the metal (against the real difference in Mehl et al., arXiv:2010.07168). So a metal's formation energy can be about 0.1 eV too high for each Sn atom, as our fit to measured intermetallics also finds, with a wide scatter. That changes its energy above the hull only where elemental Sn is a competing phase.", "r²SCAN can give a metal moments that are too large, or that the real one lacks, and can choose the wrong order."], "structure": {"cell": {"a": 4.4, "b": 4.391, "c": 10.025, "beta": 92.55}, "sites": [["Y", "2e", 0.2424, 0.25, 0.2649], ["Co", "2e", 0.2279, 0.25, 0.8732], ["Co", "2e", 0.7269, 0.25, 0.4999], ["Sn", "2e", 0.2441, 0.25, 0.6285], ["Sn", "2e", 0.744, 0.25, 0.0001]], "relaxed_in": "r²SCAN", "before_relaxation": {"source": "a guess, made by putting other elements into a known structure and scaling its cell", "space_group": "P4/nmm", "origin_choice": 2, "cell": {"a": 4.287, "c": 10.232}, "sites": [["Y", "2c", 0.25, 0.25, 0.252], ["Co", "2a", 0.75, 0.25, 0], ["Co", "2c", 0.25, 0.25, 0.626], ["Sn", "2b", 0.75, 0.25, 0.5], ["Sn", "2c", 0.25, 0.25, 0.867]]}}, "values": {"formation_energy_eV_per_atom": -0.204, "energy_above_hull_meV_per_atom": 179, "cohesive_energy_eV_per_atom": 4.22, "band_gap_eV": 0.0, "states_at_fermi_level_per_eV_per_atom": 0.62, "unenhanced_sommerfeld_coefficient_mJ_per_K2_per_mol_of_atoms": 1.47, "density_g_per_cm3": 7.62, "volume_Å3_per_atom": 19.35, "magnetic_order": "antiferromagnetic", "kind_of_order_is_decided_in_this_method": true, "net_moment_μB_per_formula_unit": 0.0, "formation_energy_with_spin_orbit_eV_per_atom": -0.204, "band_gap_with_spin_orbit_eV": 0.0, "states_at_fermi_level_with_spin_orbit_per_eV_per_atom": 0.63, "dimensions_of_bonding": 3, "is_polar": false, "nearest_neighbours_Å": {"Co–Sn": 2.46, "Y–Co": 3.11}, "neighbours": {"Y": "8 Co at 3.11 to 3.53 Å and 8 Sn at 3.28 to 3.53 Å [1 more Sn at 3.64 Å]", "Co1": "5 Sn at 2.46 to 2.55 Å and 4 Y (2 at 3.28 and 2 at 3.53 Å)", "Co2": "4 Sn (1 at 2.53, 2 at 2.55 and 1 at 2.57 Å), 4 Co (2 at 2.97 and 2 at 3.26 Å) and 4 Y (1 at 3.11, 2 at 3.22 and 1 at 3.34 Å)", "Sn1": "5 Co at 2.46 to 2.57 Å and 4 Y (2 at 3.28 and 2 at 3.29 Å) [1 more Y at 3.64 Å]", "Sn2": "4 Co (1 at 2.53, 2 at 2.54 and 1 at 2.55 Å), 4 Sn (2 at 3.07 and 2 at 3.15 Å) and 4 Y (1 at 3.37, 2 at 3.45 and 1 at 3.53 Å) [distorted cuboctahedron]"}, "lowest_mixture_of_other_formulas": [{"formula": "YSn2", "space_group": "Cmcm", "share_of_atoms": 0.6, "formation_energy_eV_per_atom": -0.639, "structure_is_from": "the Materials Project"}, {"formula": "Co", "share_of_atoms": 0.4}], "energy_above_that_mixture_meV_per_atom": 179}, "notes_on_the_results": {"notes": ["The crystal's relaxation began in space group P4/nmm with 10 atoms in the primitive cell, and didn't keep that symmetry.", "Another structure of this formula, one built by analogy with a form of YCo₂Ge₂, in space group I4/mmm, lies 3 meV per atom below the crystal, which counts as a tie, and its volume is about 3% larger."]}, "run_times": {"relaxation_and_ground_state": ["The learned potential PET-OMat, first guess at the structure, which DFT may not use (10 atoms): 12 s on 4 vCPUs (AMD EPYC).", "r²SCAN single point, 4 runs (10 atoms, spin-polarised): from 85 s (192 k-points, light settings) to 3.4 min (64 k-points) on 4 vCPUs (AMD EPYC), summing to 8.8 min.", "r²SCAN relaxation, 7 runs (spin-polarised): from 20 s (10 atoms, 196 k-points, 6 steps) to 52 s (20 atoms, 108 k-points, 7 steps) on 16 vCPUs (AMD EPYC), summing to 4.2 min.", "r²SCAN single point, 9 runs (10 atoms, light settings): from 9 s (192 k-points) to 42 s (192 k-points, spin-polarised) on 4 vCPUs (AMD EPYC), summing to 3.1 min.", "r²SCAN single point, 19 runs (spin-polarised): from 14 s (20 atoms, 98 k-points, light settings) to 52 s (20 atoms, 256 k-points) on 16 vCPUs (AMD EPYC), summing to 9.2 min.", "r²SCAN single point with band energies (20 atoms, 256 k-points, bands at 192 k-points, spin-polarised): 1.8 min on 16 vCPUs (AMD EPYC).", "r²SCAN single point with density of states (20 atoms, 72 k-points, 576-point k-mesh for the density of states, spin-polarised): 63 s on 16 vCPUs (AMD EPYC).", "r²SCAN+SOC single point with density of states (20 atoms, 72 k-points, 576-point k-mesh for the density of states): 3.8 min on 16 vCPUs (AMD EPYC).", "Together these used 6.1 vCPU-hours."]}}